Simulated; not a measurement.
{"formula": "HfZr4C5", "space_group": "I4/mmm", "property": "orbital make-up of the electronic states", "method": {"name": "r²SCAN, with Löwdin's projections of the states", "program": "our DFT code", "known_error": "In our tests on 61 crystals, our DFT code and VASP agreed within 0.05 eV on a centre and 1 point on a share nine times in ten, but another choice of orbitals often changes a share by 10 to 60% of itself, and typically moves a centre by 0.1 eV, or by 0.3 for an early metal's d and 0.7 for a metal's p."}, "notes": ["Our DFT code projects the states on free atoms' orbitals, made orthogonal by Löwdin's method, and our own script averages over energy, so counts and shares are approximate.", "A shell's centre is the mean energy of the middle 80% of its filled states, over all its element's atoms, and its marks are the means around their 10% and 90% points. Its count includes its share of the bonds, so a formally empty shell has one too.", "Energies are from the Fermi level, and states are counted down to −17 eV. A shell may have gaps between its marks, so its centre is a mean and needn't be a level. Weight in a distant band can pull a mark far out, and the centre too.", "Densities of states are of both spins, and are converged to about 5%, except beside narrow peaks and in dips. Those at the Fermi level are averaged over about 0.1 eV, so beside a steep edge they take in its tail.", "The rest of the states lies in shells that aren't named, such as most elements' outer s, or in no orbital, as between the atoms. Most metals' empty p shells aren't projected on, so their neighbours' counts and shares take in part of that weight.", "These states are calculated without spin–orbit coupling, which would split Hf 5d."], "structure": {"cell": {"a": 3.321, "c": 23.494}, "sites": [["Hf", "2a", 0, 0, 0], ["Zr", "4e", 0, 0, 0.1998], ["Zr", "4e", 0, 0, 0.4006], ["C", "2b", 0, 0, 0.5], ["C", "4e", 0, 0, 0.099], ["C", "4e", 0, 0, 0.3002]], "relaxed_in": "r²SCAN", "starting_structure": "a calculated one from the Alexandria database"}, "values": {"filled_shells": {"Hf 5d": {"electrons_per_atom": 2.7, "centre_eV": null, "lower_mark_eV": null, "upper_mark_eV": -1.5}, "Zr 4d": {"electrons_per_atom": 2.7, "centre_eV": null, "lower_mark_eV": null, "upper_mark_eV": -1.4}, "C 2p": {"electrons_per_atom": 3.3, "centre_eV": -2.61, "lower_mark_eV": -4.2, "upper_mark_eV": -1.2}}, "states_at_the_fermi_level_per_eV_per_atom": 0.12, "mean_states_per_eV_per_atom_in_ranges_from_the_fermi_level": {"−1.5 to 0 eV": 0.26, "−0.3 to 0 eV": 0.11, "0 to 0.3 eV": 0.12, "0 to 1.5 eV": 0.18}, "shares_at_the_fermi_level_percent": {"C 2p": 66, "Zr 4d": 25, "Hf 5d": 6, "the rest": 4}, "states_at_the_fermi_level_per_eV_per_atom_of_its_element": {"Hf 5d": 0.069, "Zr 4d": 0.079, "C 2p": 0.16}}, "ground_state": {"method": "r²SCAN", "program": "our DFT code", "energy_above_hull_meV_per_atom": 3, "magnetic_order": "none"}, "notes_on_the_results": {"notes": ["Part of Hf 5d lies far down, among the s bands, which pull its lower mark down to −10.1 eV, and can pull its centre too, which comes out at −3.54 eV, so neither is given as a value.", "Part of Zr 4d lies far down, among the s bands, which pull its lower mark down to −9.3 eV, and can pull its centre too, which comes out at −3.26 eV, so neither is given as a value.", "Within 1.5 eV of the Fermi level the density of states, per eV and atom and averaged over about 0.1 eV, is highest (0.48) at the lower end of that range. Within 1.5 eV of the Fermi level it is lowest (0.11) at −0.15 eV."]}, "run_times": {"this_property": ["Our DFT code, r²SCAN single point with density of states (10 atoms, 11×11×11 k-mesh, 20×20×20 k-mesh for the density of states): 31 s on 16 vCPUs (AMD EPYC)."]}}